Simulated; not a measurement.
{"material": "amorphous Si₈₅H₈C₇ at 2.114 g/cm³", "nominal_atomic_percent": {"C": 7.0, "H": 8.0, "Si": 85.0}, "how_its_cells_were_made": "Learned potentials (NEPs) cooled 6 melts of about 105 atoms (starting temperature 2400 to 2500 K) at 5.3 to 89 K/ps, at the stated density. Of several coolings of each, the amorphous one of lowest energy was annealed by the learned potential PET-MAD. The amorphous ones were 5 from NEP89 and 1 from the NEP fitted to PBEsol. VASP, in r²SCAN+rVV10 without spin, then relaxed each glass's atoms at 0 K. Springs hindered gas molecules from forming while it was hot. The density is an input. So fast a quench leaves far more dangling bonds than a real film has, and the composition may really crystallise or unmix.", "cell": "Number 1 of 6. One cell's values scatter about the glass's.", "atoms_in_the_cell": {"C": 7, "H": 8, "Si": 88}, "structure": {"method": "A learned potential's quench, last relaxed in r²SCAN+rVV10 by our DFT code.", "cubic_cell_side_angstrom": 12.628, "positions_angstrom": {"C": [[10.62, 0.01, 1.85], [5.31, 11.33, 4.17], [5.18, 8.42, 3.34], [7.01, 11.78, 6.62], [7.36, 1.96, 6.46], [12.37, 12.43, 12.42], [0.73, 1.6, 2.16]], "H": [[0.06, 5.3, 5.91], [0.12, 10.65, 6.11], [4.66, 11.1, 7.78], [0.0, 9.22, 4.58], [12.31, 6.31, 8.49], [2.78, 8.71, 7.52], [3.99, 6.77, 9.57], [11.23, 7.64, 5.76]], "Si": [[9.41, 3.41, 8.48], [8.41, 11.0, 11.49], [1.34, 11.47, 12.5], [7.3, 7.04, 8.5], [4.79, 10.6, 11.57], [0.22, 2.41, 10.08], [12.29, 11.74, 7.02], [1.21, 4.47, 6.38], [8.41, 0.44, 7.06], [11.95, 1.17, 1.16], [11.64, 8.12, 4.41], [3.29, 5.52, 6.72], [6.55, 3.89, 1.78], [2.49, 9.49, 2.59], [2.39, 5.05, 11.58], [4.66, 1.66, 8.19], [10.53, 0.31, 5.99], [7.64, 11.42, 1.13], [7.61, 3.75, 7.1], [3.35, 6.39, 1.37], [8.0, 5.68, 11.74], [1.07, 3.29, 2.65], [8.2, 6.96, 3.66], [0.05, 6.44, 3.12], [9.89, 5.05, 10.2], [2.59, 0.9, 5.11], [12.5, 7.31, 0.93], [4.83, 0.45, 4.31], [11.48, 9.0, 10.3], [1.02, 9.32, 11.42], [4.13, 3.98, 8.27], [0.19, 5.89, 11.65], [2.02, 8.19, 0.65], [11.56, 3.94, 11.46], [5.4, 7.46, 1.65], [1.86, 0.42, 2.87], [8.57, 2.74, 1.39], [12.32, 10.95, 9.22], [1.43, 0.68, 7.2], [8.47, 1.4, 9.31], [2.23, 3.16, 4.67], [11.54, 11.2, 1.05], [9.76, 8.69, 3.11], [5.39, 8.29, 11.99], [6.47, 11.35, 10.14], [9.61, 0.37, 11.05], [7.33, 6.08, 1.5], [8.19, 5.0, 5.07], [10.81, 3.3, 0.94], [5.93, 0.72, 6.54], [0.34, 2.72, 7.69], [6.21, 1.11, 9.92], [4.6, 2.8, 0.96], [5.33, 11.55, 1.03], [2.83, 3.13, 10.13], [8.54, 10.74, 3.28], [9.94, 12.59, 3.62], [2.69, 4.18, 1.09], [11.91, 0.18, 10.66], [6.0, 8.36, 7.08], [6.56, 8.38, 4.69], [3.92, 4.73, 4.63], [6.85, 10.81, 4.95], [2.76, 0.78, 9.18], [10.12, 3.63, 4.64], [6.06, 4.66, 10.88], [6.16, 4.14, 4.06], [9.43, 8.94, 11.48], [8.85, 1.98, 3.56], [2.84, 11.56, 10.69], [4.33, 6.35, 10.97], [2.48, 6.26, 3.5], [11.64, 6.71, 9.76], [6.81, 2.02, 4.65], [9.1, 0.59, 0.76], [3.46, 8.18, 4.27], [7.46, 7.75, 10.8], [1.0, 11.07, 2.19], [11.63, 4.36, 2.92], [1.84, 9.95, 9.31], [10.86, 2.62, 6.68], [4.94, 2.61, 11.28], [4.71, 10.22, 2.85], [4.17, 0.77, 2.03], [10.67, 8.89, 0.91], [6.26, 4.94, 8.59], [6.1, 10.64, 7.86], [3.73, 7.89, 6.65]]}}, "density": {"method": "It's an input.", "g_per_cm3": 2.11}, "pressure": {"method": "The static pressure at that density, in r²SCAN+rVV10 by our DFT code.", "known_error": "It was within 1.5 GPa of VASP's in 19 films. It depends on the quench, and isn't a prediction of a deposited film's stress.", "gpa": -1.0}, "thermal_conductivity": {"method": "Calculated by the harmonic theory of Allen and Feldman, in r²SCAN+rVV10 without spin, by our plane-wave PAW DFT code. That relaxed the cell's atoms again at its volume, to 0.003 eV/Å, and found its force constants by perturbation theory, at 500 eV and the k-point (¼, ¼, ¼). They were interpolated to 4×4×4 wavevectors. The long-ranged forces of the Born charges are left out in this cell, where the filled and empty levels at that k-point, which may be a defect's, lie within 0.5 eV, and the levels there are smeared by 0.05 eV. A mode's diffusivity sums its couplings to the others by the heat flux, and we gave that sum's delta function a Gaussian's standard deviation of 1.1 meV, which is four spacings of the lower half of the modes. The modes have Bose–Einstein statistics, and the structure is frozen at every temperature. Anharmonicity, the long free paths of sound waves, any electrons' heat and a film's interfaces are left out.", "known_error": "It failed its check, and can read far too low. For 17 films of silicon nitride, silicon and carbon at room temperature, it gave a median 0.7 of the measured value, and 0.4 to 1.0 for eight in ten. It told them apart no better than one constant does. Hydrogenated silicon came out at a third of the measured value, and a bulk diamond-like carbon at under a tenth. Three carbon films read 0.8 to 1.5 at room temperature, and 0.4 to 0.9 at 100 K.", "cautions": ["Some of these results are doubtful; see the notes after them."], "at_300_k_w_per_m_k": 0.599, "along_x_y_and_z_at_300_k_w_per_m_k": [0.579, 0.594, 0.625], "by_temperature_w_per_m_k": {"100 K": 0.362, "150 K": 0.474, "200 K": 0.538, "250 K": 0.576, "300 K": 0.599, "400 K": 0.626, "500 K": 0.639, "600 K": 0.646}, "notes_on_the_results": {"cautions": ["In this cell, halving or doubling the Gaussian changes the value at 100 K by 10%."]}}, "run_times": ["r²SCAN+rVV10 relaxation, perturbation theory and Allen–Feldman sums in our DFT code (103 atoms): 1,502 s on 16 vCPUs (AMD EPYC)."]}